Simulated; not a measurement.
{"film": "amorphous Ga–Zn oxide (Ga:Zn = 1:1)", "defect": "one added F", "series": "Added F atoms in amorphous Ga–Zn oxide (Ga:Zn = 1:1), from site to site", "method": "Plane-wave PAW DFT in our DFT code, at the one k-point (¼, ¼, ¼) and at the film's own fixed lattice. r²SCAN found the structures, with the middle of a smooth cutoff at 330 eV in the searches and then at 540 eV. HSE06, DD-PBE0 and HISS are single points at those structures, at 510 eV. DD-PBE0 has 1/ε∞ = 0.306 of exact exchange, by the film's calculated ε∞, and HISS is a double range-separated hybrid. An even number of electrons was relaxed without spin, and then tested for a lower magnetic state in r²SCAN, but not in the hybrids. \"HSE06, relaxed\" is no single point, but has each structure converged again in HSE06. At each charge DFT relaxed starting structures about the site. Where a first round of those gave a form of the wanted sort, with an even number of electrons, a learned potential proposed more. The lowest form of that sort was taken, which needn't be the lowest in the cell. Where hops were searched, it then settled, step by step, into any lower minimum that it reaches with its charge kept, either over less than 0.2 eV or, if that minimum is no hop away, by a way no higher than its lowest hop. The film wasn't annealed about it. Only the ion F⁻ was searched, between the film's atoms or in the place of an O that it pushes out. The first starts lay within about 3.5 Å of the chosen O, and were followed wherever they relaxed to. A formation energy has the Fermi level at the same method's conduction edge, counts F from ½F₂ at rest, and has Kumagai and Oba's correction for a charge's images. The edges are from a 2×2×2 mesh through Γ. Electrons that spread over more than a quarter of the atoms are the band's, and give no value. Atoms' charges and spins, lengths and harmonic wavenumbers are r²SCAN's, the last with all but the defect's own atoms held. A free energy adds the ideal gases, those atoms' modes and an O₂'s spin states, less the chosen O's three modes for each O of the film that those atoms include or replace, and no other change in the film's vibrations or edges. To see whether the glass itself had relaxed, each of r²SCAN's forms was undone and relaxed, which can miss a gain. A form one hop away wasn't, and may include one. It's the end of a hop that was recorded, and others may end lower. In, Ga and Zn count as bonded to O, F or N within 2.65, 2.35 and 2.5 Å, and to Cl within 0.35 more. Two anions are bonded within 2.1 Å, or 2.3 with Cl. A metal's count of O leaves out an added O₂. Its bond to O is broken or made if it passes that length by 0.15 Å on both sides. Coordinates are in Å from the middle of the defect's anions, or from the O that has most of a lone hole, as are a form's distances to the chosen site and to other forms. The film's change leaves out any atom that is added or taken out, with its bonds.", "film's_making": "The film is modelled by 8 cubic, periodic and stoichiometric cells of 162 atoms, with no surface and no hydrogen of their own. A learned potential cooled each from a melt, at 10 K/ps from 1,900 to 700 K, at no pressure. r²SCAN relaxed the cells to zero pressure, though a cube keeps a shear stress of about 1 GPa, and aged them: it put a vacancy (neutral, and +2) or a proton at each O, or a hydride beside each metal atom, relaxed, undid that and relaxed again, and kept any form that was over 0.04 eV lower with no O–O or metal–metal bond. A wider search can still find lower ones. A sputtered or ALD film isn't made so, and its structure may differ.", "known_errors": "At 30 sites of ten such defects in three compositions, r²SCAN's search was repeated with up to twice the starts and other random shakes. Of their 55 forms, 51 kept their energy within 0.05 eV. The other four differed by 0.3 to 0.5 eV (20 to 35% of r²SCAN's mean gap), two each way, so a search can miss a lower form. In cells four times as large, relaxed again in r²SCAN at the lower cutoff and with no new search, 55 formation energies moved by 0.13 eV, and 39 levels by 0.12 (root mean squares; both about 9% of that gap). Those of charged added O, of two holes and of two trapped electrons moved by up to 0.5. At the same structures, 16 r²SCAN levels differed in VASP by 0.04 eV, and 47 formation energies by 0.08 (root mean squares; 3 and 6% of that gap).", "lab_check": "No energy or level of this defect in an amorphous film was compared with a measurement, so those and their trends with composition are unchecked. In crystals, the enthalpies of making ZnF₂ and GaF₃ from their metals' oxides and F₂, with O₂ given off, were compared with measured ones, at 298 K and with r²SCAN's harmonic modes. HSE06's were 2.5% off (0.05 eV for each F; a root mean square), within our bar of 0.2 eV, r²SCAN's and DD-PBE0's 3%, and HISS's 6%. HSE06's gap of amorphous InGaZnO₄ is 21% under measured ones, and DD-PBE0's and HISS's are 8 to 9% over.", "cell": {"atoms": "Ga36 Zn36 O90", "side_Å": 12.69, "film's_density_g/cm³": 5.17}, "site": "cell 7, site 116, an O that was chosen at random, apart from its cell's others", "cell's_gap_eV": {"r²SCAN": 1.85, "HSE06": 3.09, "DD-PBE0": 4.35, "HISS": 3.98, "HSE06, relaxed": 3.12}, "calculated_static_permittivity_in_the_correction": 10.8, "charges": [{"charge": "−1", "starting_structures": "45", "it_is": "a fluoride ion", "its_anions": [{"atom": "F", "its_metals_(and_how_many_O_each_has)": "Ga at 1.88 Å (4 O), Zn at 2.15 Å (4 O)", "Bader_charge_e": -0.8}], "from_the_chosen_site_Å": 4.13, "film's_change": {"furthest_move": "O by 0.37 Å"}, "atoms_within_3.5_Å_xyz": "F 0.00 0.00 0.00; Ga -0.79 -1.64 0.47; Zn 1.19 0.74 -1.63; O -1.40 -0.66 2.01; O 0.56 -2.43 -0.91; O 1.00 1.93 1.58; O -0.06 -0.33 -2.68; O 2.69 0.33 -0.35; Zn 2.22 -1.65 -0.16; Zn -0.24 0.89 2.62; Ga 2.30 0.65 1.46; O 2.06 -1.21 1.72; O -2.21 -1.89 -0.69; O 0.58 2.60 -1.56; Zn 0.16 3.08 0.30; Ga 0.39 -2.09 -2.72", "its_own_atoms'_wavenumbers_cm⁻¹": [452, 296, 170], "formation_energy_eV": {"r²SCAN": -3.78, "HSE06": -3.83, "DD-PBE0": -4.45, "HISS": -4.48, "HSE06, relaxed": -3.85}, "of_which_the_images'_correction_in_r²SCAN_eV": 0.13, "to_add_for_a_free_energy_eV": {"against": "1 bar of F₂", "100 °C": 0.33, "250 °C": 0.45}}], "note_on_the_runs": "A run of rough relaxations has up to four, with the time of all and the steps of the longest.", "run_times": ["rough r²SCAN relaxations of a search, in our DFT code, 13 runs (162 to 163 atoms): 107 to 1,370 s each on 4 vCPUs (AMD EPYC, Intel Xeon).", "relaxations with a learned potential, and not DFT (163 atoms): 5 s on one shared H100.", "r²SCAN relaxation and single point, in our DFT code (163 atoms): 208 s on 8 vCPUs (AMD EPYC).", "single points in HSE06, DD-PBE0, HISS, with the search for lower states, in our DFT code (163 atoms): 36 s on one H100.", "HSE06 relaxation and single point, in our DFT code (163 atoms): 19 s on one H100.", "r²SCAN force constants by finite differences, in our DFT code, 2 runs (162 to 163 atoms): 176 to 455 s each on 8 vCPUs (AMD EPYC, Intel Xeon).", "the molecule F₂ in each method, with its modes, in our DFT code (2 atoms): 326 s on 8 vCPUs (Intel Xeon).", "rough r²SCAN relaxations of a search, in our DFT code (162 atoms): 8 s on one H200.", "r²SCAN relaxation and single point, in our DFT code (162 atoms): 11 s on one H200.", "single points in HSE06, DD-PBE0, HISS, with the search for lower states, in our DFT code (162 atoms): 34 s on one H200.", "HSE06 relaxation and single point, in our DFT code (162 atoms): 17 s on one H200.", "single points in r²SCAN, HSE06, DD-PBE0, HISS, with the search for lower states, in our DFT code (162 atoms): 113 s on one H200.", "single points in HSE06, with the search for lower states, in our DFT code (162 atoms): 30 s on one H200."]}